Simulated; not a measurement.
{"formula": "Rh2ZnGa2", "space_group": "P4/mbm", "property": "Bader charges", "method": {"name": "r²SCAN, with Bader's analysis of the density", "program": "our DFT code", "known_error": "In our tests on over 100 crystals, our DFT code's and VASP's mean charges of an element differed by 0.01 e in the median, and by about 0.3 e at most, in perchlorates, where our DFT code's match a calculation with all the electrons."}, "notes": ["A Bader charge is not an oxidation state: in a salt it's usually smaller, and in an alloy it also counts how the atoms share the space.", "Our own script averages the atoms' charges, and gives any maximum of the density on a bond between two like atoms of a non-metal or metalloid to those atoms.", "Electrons between the atoms, as in an electride, count as an atom's unless the density has a maximum there."], "values": {"mean_charges_e": {"Rh": -0.75, "Zn": 0.41, "Ga": 0.55}, "mean_basin_volumes_Å3": {"Rh": 17.5, "Zn": 13.7, "Ga": 12.1}}, "structure": {"cell": {"a": 6.991, "c": 2.98}, "sites": [["Rh", "4g", 0.1538, 0.6538, 0], ["Zn", "2a", 0, 0, 0], ["Ga", "4h", 0.3551, 0.8551, 0.5]], "relaxed_in": "r²SCAN", "starting_structure": "a calculated one from the Alexandria database"}, "ground_state": {"method": "r²SCAN", "program": "our DFT code", "energy_above_hull_meV_per_atom": 74, "magnetic_order": "none"}, "run_times": {"this_property": ["Our DFT code, r²SCAN single point with Bader charges (10 atoms, 600 k-points): 30 s on 4 vCPUs (AMD EPYC)."]}}